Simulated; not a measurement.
{"formula": "PtScF6", "space_group": "P-1", "property": "effective masses", "method": {"name": "r²SCAN without spin–orbit coupling or phonons, as the bare bands' conductivity masses, averaged over each edge's carriers at 300 K", "program": "The DFT code and BoltzTraP2 26.3.1", "known_error": "We have no test on magnets or on bands as narrow as its electrons' and holes', whose masses depend strongly on the functional, and whose real carriers often hop as small polarons."}, "notes": ["A carrier's mass is the harmonic mean over directions.", "The distance to the next band is the least at one k-point, among the states within 0.1 eV of the edge.", "Spin–orbit coupling on its heavy atoms can change the masses markedly.", "The moments are held in their order, which a real crystal may have lost at 300 K. Another order, even of nearly the same energy, can halve or double a heavy mass.", "Values are capped at 50 mₑ. A heavier mass is only rough, and the interpolation's noise can make it far too light.", "The remaining notes are on the crystal's structure and ground state.", "The magnetic orders were compared without spin–orbit coupling, which is strong on Pt, and can change which is lowest.", "r²SCAN can choose the wrong magnetic order, or give one to a crystal that really has none."], "caution": "Some of these results are doubtful; see the notes after them.", "structure": {"cell": {"a": 5.12, "b": 5.118, "c": 5.557, "alpha": 63.66, "beta": 89.53, "gamma": 61.51}, "sites": [["Pt", "1a", 0, 0, 0], ["Sc", "1f", 0.5, 0, 0.5], ["F", "2i", 0.1168, 0.1323, 0.2464], ["F", "2i", 0.2369, 0.149, 0.7485], ["F", "2i", 0.4112, 0.4688, 0.2664]], "relaxed_in": "r²SCAN", "starting_structure": "a calculated one from the Alexandria database"}, "values": {"electron_mass_mₑ": 4.0, "electron_masses_by_direction_mₑ": {"at 4° from [101]": 2.2, "at 10° from [10−1]": 3.7, "at 4° from the normal to the ac plane": 28}, "electron_density_of_states_mass_mₑ": 7.8, "effective_density_of_conduction_states_at_300_K_per_cm3": 5.5e+20, "distance_to_the_next_conduction_band_of_its_spin_eV": 0.04, "hole_mass_mₑ": 23, "hole_masses_by_direction_mₑ": {"at 20° from b": 10, "at 10° from c": 38, "at 10° from the normal to the bc plane": "over 50"}, "hole_density_of_states_mass_mₑ": 16, "effective_density_of_valence_states_at_300_K_per_cm3": 1.5e+21, "distance_to_the_next_valence_band_of_its_spin_eV": 0.88}, "ground_state": {"method": "r²SCAN", "program": "dft", "energy_above_hull_meV_per_atom": 81, "magnetic_order": "antiferromagnetic"}, "notes_on_the_results": {"notes": ["Holes: 10.1 mₑ at 20° from b, 38.2 at 10° from c and 140 at 10° from the normal to the bc plane, with a harmonic mean of 22.7. Their density-of-states mass, with all bands and valleys, is 15.6 mₑ. At the edge's own wavevector, the next band of its spin lies 1.03 eV lower. Among the states within 0.1 eV of the edge, that vertical distance falls to about 0.88 eV.", "HSE06 puts a band edge in another valley, so the masses may differ from these.", "The gap of these bands, 1.63 eV, is well under HSE06's, 3.19, so their edges may be other states than the real ones, or have other shapes.", "The magnetic cell is twice as large as the crystal's primitive cell. That folds the bands, so the next band can be the same one, brought from another wavevector.", "The remaining notes are on the crystal's structure and ground state.", "Without a U, the gap in r²SCAN of a compound with moments on an open d shell can be several times too narrow."]}, "run_times": {"this_property": ["r²SCAN single point with band energies, 5 runs (16 atoms, 192 k-points, spin-polarised): from 25 s (bands at 118 k-points) to 44 s (bands at 304 k-points) on 16 vCPUs (AMD EPYC), summing to 2.9 min.", "BoltzTraP2, band interpolation and Boltzmann transport (16 atoms, 6 bands, 518 irreducible k-points): 10 s on 4 vCPUs (Intel Xeon).", "Together these used 47 vCPU-minutes."]}}